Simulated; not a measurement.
{"formula": "CeOs4P12", "space_group": "Im-3", "property": "the elastic constants, and the bulk, shear and Young's moduli", "method": {"name": "small strains, starting from the crystal as relaxed in rev-vdW-DF2", "program": "VASP 6.6.1", "run_in": "rev-vdW-DF2", "as_run": ["VASP strained the relaxed crystal, in rev-vdW-DF2."], "in_general": "The cell is strained slightly along each independent direction, its atoms are relaxed, and the elastic constants are read from the stresses, in the ground state's own method and magnetic order. The moduli are Hill's means for a dense polycrystal at 0 K. They say how a perfect crystal gives at first, and nothing of when it yields or breaks. Our DFT code, VASP or ABINIT gives the forces and stresses, and our own scripts fit the constants to them. Outside our DFT code they also relax the atoms, and they correct VASP's stress for its cutoff."}, "notes": ["VASP strained the relaxed crystal, in rev-vdW-DF2."], "values": {"bulk_modulus_in_GPa": 178, "shear_modulus_in_GPa": 121, "Young's_modulus_in_GPa": 296}, "structure": {"cell": {"a": 8.106}, "sites": [["Ce", "2a", 0, 0, 0], ["Os", "8c", 0.25, 0.25, 0.25], ["P", "24g", 0, 0.1435, 0.3548]], "relaxed_in": "rev-vdW-DF2", "starting_structure": "a calculated one from the Materials Project"}, "notes_on_the_results": {"notes": ["Elastic constants in GPa (atoms relaxed under strains of about 1%): C₁₁ = 347, C₁₂ = 93.8, C₄₄ = 118.", "A polycrystal, by Hill's mean: bulk modulus 178 GPa, shear modulus 121 GPa, Young's modulus 296 GPa, Poisson's ratio 0.22."]}, "run_times": {"this_calculation": ["The learned potential PET-OMat, finite-difference Hessian to precondition DFT's relaxation, 2 runs (17 atoms): 11 s each on 4 vCPUs (AMD EPYC).", "VASP, rev-vdW-DF2 relaxation in a fixed cell for the elastic constants, 2 runs (17 atoms, 8×8×8 k-mesh, 3 steps): 16 to 24 min each on 32 vCPUs (AMD EPYC).", "Together these used 22 vCPU-hours."]}}